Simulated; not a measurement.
{"formula": "MgHSe", "space_group": "C2/m", "property": "band gap", "method": {"name": "HSE06, without phonons or spin–orbit coupling, but for the values that name the coupling", "program": "dft", "known_error": "In our tests on crystals other than halides to which it gave 4 to 6 eV, HSE06 missed 14 measured band gaps by 0.4 eV on average, nearly always too narrow, and 28 edges of absorption by as much, either way."}, "notes": ["HSE06's band edges were sought on its k-mesh, at points where the ground state's bands lie at or near their edges, and where its own levels pointed to a narrower gap. So a place that symmetry doesn't fix is usually taken from those bands, and is only rough.", "Coordinates of k are in the reciprocal axes of the conventional cell."], "values": {"band_gap_eV": 4.15, "gap_type": "indirect", "valence_top_at": "near k = (0.26, 0, 0.35)", "conduction_bottom_at": "zone-boundary point k = (0, 0, 0.5)", "least_direct_gap_eV": 4.2, "least_direct_gap_at": "zone-boundary point k = (0, 0, 0.5)", "band_gap_with_spin_orbit_eV": 4.12}, "structure": {"cell": {"a": 7.492, "b": 4.355, "c": 8.487, "beta": 108.7}, "sites": [["Mg", "4i", 0.1179, 0, 0.3639], ["H", "4g", 0, 0.0859, 0], ["Se", "4i", 0.2389, 0, 0.6977]], "relaxed_in": "r²SCAN+rVV10", "starting_structure": "a calculated one from the Alexandria database"}, "ground_state": {"method": "r²SCAN+rVV10", "program": "dft", "energy_above_hull_meV_per_atom": 93, "band_gap_eV": 3.76, "magnetic_order": "none"}, "notes_on_the_results": {"notes": ["At their nearest, the two edges' k-points lie 0.22 Å⁻¹ apart.", "The gap with spin–orbit coupling is HSE06's, less the 0.03 eV that the coupling takes from the gap in r²SCAN on this structure."]}, "run_times": {"this_property": ["HSE06 single point with band energies (6 atoms, 42 k-points, bands at 5 k-points): 5 s on 16 vCPUs (Intel Xeon).", "r²SCAN single point, 2 runs (6 atoms): 7 s (72 k-points) and 14 s (288 k-points) on 4 vCPUs (Intel Xeon).", "r²SCAN single point with band energies, 4 runs (6 atoms, 72 k-points): from 4 s (bands at 16 k-points) to 10 s (bands at 133 k-points) on 4 vCPUs (Intel Xeon), summing to 26 s.", "r²SCAN+SOC single point with band energies (6 atoms, 72 k-points, with a search for the band edges over many further k-points): 9 s on 16 vCPUs (Intel Xeon).", "Together these used 6.9 vCPU-minutes.", "Of these, the runs added for a study of the band edges with spin–orbit coupling (methods run: r²SCAN, r²SCAN+SOC) used 5.5 vCPU-minutes.", "A calculation may also rest on runs that weren't added for it."]}}